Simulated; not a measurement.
{"formula": "NiRhIr", "space_group": "Imm2", "property": "optical response and colour of a metal", "method": {"name": "r²SCAN", "program": "dft", "known_error": "In our tests on 21 metals, its reflectance near 633 nm missed the measured one by 4 percentage points in the median, but by 19 to 28 in copper, TiN and AuAl₂, and in an earlier test by 38 in VN."}, "notes": ["The spectrum is that of independent particles, without local fields or spin–orbit coupling. The free electrons' damping isn't calculated, but taken as 0.1 eV. The transitions between bands are smeared by 0.1 eV, and their lifetimes, which would smooth peaks and dips, are left out.", "A reflectance is a flat surface's at normal incidence, and the colour is that of its mirror reflection in daylight. They and ε are means over polarisations. The film is free-standing and has that mean ε, and the sunlight is AM1.5G. The sphere is far smaller than the wavelength, and a value for a range is a mean over photon energy.", "The lowest plasmon is taken as the first energy at which ε₁ rises through zero with an ε₂ under 2, or under 5 if that zero is sharp."], "structure": {"cell": {"a": 2.685, "b": 3.67, "c": 7.835}, "sites": [["Ni", "2a", 0, 0, 0], ["Rh", "2a", 0, 0, 0.3319], ["Ir", "2a", 0, 0, 0.6612]], "relaxed_in": "r²SCAN", "starting_structure": "a calculated one from the Alexandria database"}, "values": {"unscreened_plasma_energy_of_free_electrons_eV": 5.87, "least_unscreened_plasma_energy_over_polarisations_eV": 5.32, "polarisation_of_plasmon_and_onset": "along a", "lowest_plasmon_eV": null, "interband_onset_eV": null, "reflectance_percent": {"450 nm": 74, "550 nm": 77, "633 nm": 79, "650 nm": 79}, "permittivity_at_633_nm": {"ε1": -31, "ε2": 35}, "interband_ε2": {"0.5 eV": 220, "0.75 eV": 134, "1 eV": 94, "1.25 eV": 72, "1.5 eV": 57, "2 eV": 33, "3 eV": 15, "5 eV": 4.8}, "plasmonic_quality_−ε1/ε2_at_633_nm": 0.89, "colour_CIELAB": {"L*": 90, "a*": 0, "b*": 3, "C*": 3}, "sunlight_absorbed_by_an_opaque_piece_percent": 21, "daylight_through_a_10_nm_film_percent": 11, "width_of_hyperbolic_range_eV": 0.0, "absorption_of_a_small_sphere_in_water_um2_per_um3": {"400 to 700 nm": 7.7, "700 to 1350 nm": 1.7}, "mean_interband_ε2_from_800_to_2500_nm": 106}, "ground_state": {"method": "r²SCAN", "program": "dft", "energy_above_hull_meV_per_atom": 36, "magnetic_order": "none", "kind_of_order_is_decided_in_this_method": false}, "notes_on_the_results": {"notes": ["The free electrons' plasma energy is 5.87 eV (6.4 along a, 5.8 along b and 5.3 along c). The plasmon is given for light polarised along a, where the crystal conducts best. That polarisation's ε₁ first rises through zero at 8.92 eV, but with an ε₂ of 2.5 that is too damped to count as a plasmon. With such a loss a zero counts only if its width is under a fifth of its energy, and this one's width is 3.49 eV. That polarisation has no plasmon up to 24 eV.", "For light polarised along a, the ε₂ of the transitions between bands is already over 1 at 0.3 eV, the lowest energy that is looked at, so no onset is given.", "The absorption of a small sphere of it in water has no strong, clear peak between 0.5 and 5 eV, but rises to 89 μm² per μm³ by 5 eV. The sphere's plasmon needs ε₁ near −3.5 and a small ε₂."]}, "run_times": {"this_property": ["r²SCAN single point with independent-particle optics (3 atoms, 1,536 k-points, 768-point k-mesh for the optics, 57 bands, k·p interpolation between the k-points): 59 s on 4 vCPUs (AMD EPYC)."]}}